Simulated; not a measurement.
{"formula": "Rb3Pb2PaSe6", "space_group": "C2/m", "property": "electric field gradients and quadrupole couplings", "method": {"name": "r²SCAN+rVV10", "program": "dft", "known_error": "In our tests on 74 crystals, 83 quadrupole couplings of various elements lay typically 10% from the measured ones, and within 25% four times in five, though small ones can be far off."}, "notes": ["The gradients are for atoms at rest. Vzz is the tensor's principal value of largest size. A coupling is the size of eQVzz/h, for the isotope's tabulated quadrupole moment Q (Stone, IAEA, INDC(NDS)-0833, 2021). A site's number counts its element's sites in the structure's order. The gradients are calculated with harder PAW data than usual, which can change the gradients at elements other than Pa by about a tenth.", "Spin–orbit coupling is left out, which can move the gradients at and beside Pb and Pa. In our tests it moved some heavy elements' by next to nothing, and Bi's in Bi₂Se₃ by over half.", "The remaining notes are on the crystal's structure and ground state.", "Few compounds of Pa have been made, so a missing competing phase is likelier than usual.", "Without spin–orbit coupling, the gap in r²SCAN+rVV10 of a compound of Pb, Bi or Po can be far wider than the real one, as it is in PbTe and Bi₂Te₃.", "With spin–orbit coupling a gap in r²SCAN+rVV10 is usually too narrow, so it needn't be nearer the real one than the gap without."], "values": {"sites": {"Rb1": {"Vzz_1e21_V_per_m2": -5.14, "asymmetry": 0.15, "isotope": "87Rb", "quadrupole_coupling_size_MHz": 16.6, "highest_NQR_line_MHz": 8.33}, "Rb2": {"Vzz_1e21_V_per_m2": -4.21, "asymmetry": 0.06, "isotope": "87Rb", "quadrupole_coupling_size_MHz": 13.6, "highest_NQR_line_MHz": 6.8}, "Pb": {"Vzz_1e21_V_per_m2": -2.27, "asymmetry": 0.55}, "Pa": {"Vzz_1e21_V_per_m2": 8.3, "asymmetry": 0.13, "Vzz_axis": "at 56° to its shortest bond (to Se)"}, "Se1": {"Vzz_1e21_V_per_m2": -6.67, "asymmetry": 0.24}, "Se2": {"Vzz_1e21_V_per_m2": -6.39, "asymmetry": 0.06}}}, "structure": {"cell": {"a": 7.599, "b": 13.12, "c": 8.168, "beta": 107.89}, "sites": [["Rb", "2a", 0, 0, 0], ["Rb", "4g", 0, 0.323, 0], ["Pb", "4h", 0, 0.165, 0.5], ["Pa", "2d", 0, 0.5, 0.5], ["Se", "4i", 0.2648, 0, 0.7056], ["Se", "8j", 0.2196, 0.3471, 0.7011]], "relaxed_in": "r²SCAN+rVV10", "starting_structure": "a calculated one from the Alexandria database"}, "ground_state": {"method": "r²SCAN+rVV10", "program": "dft", "energy_above_hull_meV_per_atom": 0, "magnetic_order": "none"}, "run_times": {"this_property": ["r²SCAN+rVV10 single point with electric field gradients (12 atoms, 96 k-points, 800 eV cutoff): 81 s on 16 vCPUs (Intel Xeon)."]}}